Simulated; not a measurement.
{"formula": "VHO", "space_group": "F-43m", "property": "relaxed structure and formation energy", "method": {"name": "r²SCAN", "program": "dft", "known_error": "On oxides and halides in our tests, it missed measured formation enthalpies by 0.07 eV per atom and volumes by 1% on average. Its competing phases and elements may have used any of our builds. Put on one zero, their energies agreed within 0.13 meV per atom in nine of ten, but about one magnetic run in fifty ended in another state."}, "notes": ["A learned potential took the relaxation's first steps, and DFT finished it. No distortion of lower symmetry was looked for, except any that an order of spins or orbitals brings, so the crystal may be unstable against one.", "The hull is built from a list of measured and predicted phases of these elements, in the same method. Most of those were relaxed by a learned potential and then loosely by DFT, which in a few left the potential's cell as it was.", "In our tests the cohesive energies of 22 transition metals missed by 0.4 eV per atom on average, and a compound carries its elements' errors in proportion.", "The formation energy leaves out zero-point energy, which matters with so much hydrogen.", "The formation energy is relative to bcc V, O₂ molecules and H₂ molecules.", "Our list of phases has no other structure of this formula, so none was compared.", "r²SCAN can choose the wrong magnetic order, or give one to a crystal that really has none."], "caution": "Some of these results are doubtful; see the notes after them.", "values": {"formation_energy_eV_per_atom": -1.511, "energy_above_hull_meV_per_atom": 57, "cohesive_energy_eV_per_atom": 4.79, "band_gap_eV": 1.6, "gap_is_direct": false, "least_direct_gap_eV": 1.82, "density_g_per_cm3": 4.57, "volume_Å3_per_atom": 8.23, "magnetic_order": "ferromagnetic", "kind_of_order_is_decided_in_this_method": true, "net_moment_μB_per_formula_unit": 2.0, "dimensions_of_bonding": 3, "is_polar": false, "nearest_neighbours_Å": {"V–H": 2.0, "V–O": 2.0}, "neighbours": {"V": "4 O at 2.00 Å and 4 H at 2.00 Å [VO₄H₄ cube]", "O": "4 V at 2.00 Å", "H": "4 V at 2.00 Å"}, "shortest_distances_of_other_pairs_Å": {"V–V": 3.27}, "lowest_mixture_of_other_formulas": [{"formula": "V2O3", "space_group": "C2/c", "share_of_atoms": 0.556, "formation_energy_eV_per_atom": -2.653, "structure_is_from": "the Materials Project"}, {"formula": "VH2", "space_group": "I4/mmm", "share_of_atoms": 0.333, "formation_energy_eV_per_atom": -0.282, "structure_is_from": "the Materials Project"}, {"formula": "H2", "share_of_atoms": 0.111}], "energy_above_that_mixture_meV_per_atom": 57}, "structure": {"cell": {"a": 4.623}, "sites": [["V", "4a", 0, 0, 0], ["O", "4c", 0.25, 0.25, 0.25], ["H", "4d", 0.75, 0.75, 0.75]], "relaxed_in": "r²SCAN", "before_relaxation": {"source": "a calculated one from the Alexandria database", "space_group": "F-43m", "cell": {"a": 4.724}, "sites": [["V", "4a", 0, 0, 0], ["O", "4c", 0.25, 0.25, 0.25], ["H", "4d", 0.75, 0.75, 0.75]]}}, "notes_on_the_results": {"notes": ["Through its 4 O and 4 H, V shares edges with 12 V.", "The band gap runs from the top of the valence bands at a point near k = (0.7, 0, 0) in the majority spin to the bottom of the conduction bands at W in the other. The least direct gap within one spin lies at X. Here k is in the reciprocal axes of the conventional cell.", "Without a U, the gap in r²SCAN of a compound with moments on an open d shell can be several times too narrow."]}, "run_times": {"relaxation_and_ground_state": ["The learned potential PET-OMat, first guess at the structure, which DFT may not use (3 atoms): 7 s on 4 vCPUs (AMD EPYC).", "r²SCAN single point, 12 runs: from 4 s (3 atoms, 7×7×7 k-mesh, light settings) to 35 s (12 atoms, 432 k-points, spin-polarised) on 4 vCPUs (Intel Xeon), summing to 1.7 min.", "r²SCAN relaxation, 3 runs (spin-polarised): from 8 s (3 atoms, 7×7×7 k-mesh, 5 steps) to 20 s (12 atoms, 98 k-points, 5 steps) on 4 vCPUs (Intel Xeon), summing to 46 s.", "r²SCAN single point with band energies, 3 runs (3 atoms, 12×12×12 k-mesh, spin-polarised): from 6 s (bands at 36 k-points) to 11 s (bands at 85 k-points) on 4 vCPUs (Intel Xeon), summing to 25 s.", "Together these used 12 vCPU-minutes."]}}